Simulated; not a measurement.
{"step": "(Cp)* → cyclo[CCHCHCHCH]* + H*", "abbreviations": {"Cp": "cyclopentadienyl, C5H5"}, "face": "HfSi(210)", "about": "Part of a network of reactions for the thermal atomic layer deposition of HfSi on itself. The slab was cut from the crystal at rev-vdW-DF2's lattice (a = 6.878, b = 3.778, c = 5.234 Å), and is 6.0 Å thick, with its lowest 42% of atoms held and Si outermost. In rev-vdW-DF2 it had the lowest surface energy of 39 endings of 9 low-index faces that aren't polar, each in its smallest cell, at chemical potentials midway between those of the film's equilibria with its two neighbouring solids. In rev-vdW-DF2's tests of this slab with Cl, CO and an adatom, a finer k-mesh than the energies' moved an energy of adsorption by up to 0.004 eV (0.2%), a wider cell (where the site was the same) by 0.009 eV (0.5%), and more held layers by 0.07 eV (4.1%), where the percentages are of those energies' mean size.", "method": "Plane-wave PAW DFT in our DFT code. rev-vdW-DF2 made the structures and vibrations, from starts that learned potentials proposed, and r²SCAN+rVV10, optB88-vdW and RPBE are single points on those structures. optB88-vdW is close kin to rev-vdW-DF2, so their agreement shows little, and RPBE has no dispersion, so it binds large fragments too weakly. A star marks what is adsorbed. Each fragment is alone in its cell on a clean face, where a film that grows is crowded and rough. Energies are electronic, with no zero-point energy unless they say so. The slab is Hf24Si24, with its lowest 20 atoms held, in a cell of 1.07 nm² by 22.5 Å, with a dipole correction. Its k-mesh is 2×2 shifted for structures and 3×3 for energies, which are extrapolated from a Gaussian smearing of 0.2 eV. Each energy had a search for lower electronic states. rev-vdW-DF2's also tested for a magnet, and the other methods have spin only where it found one. Wavenumbers are with the slab held still, so by the reduced mass the stretch of a bond to one of its atoms is too low, by up to about half where that atom is much the lighter. Reactants and products are each at their lowest found, and apart, from runs that aren't among those timed here. Atoms count as bonded within 1.22 times the sum of their covalent radii plus 0.1 Å, and hollows of different stacking aren't told apart.", "search": "The learned potential PET-MAD began 18 scans and 40 guesses with the bonds half made, and refined the lowest, which it also tried at 24 other places. Another learned potential climbed from 32 copies of the lowest tops. DFT tried 3 of the lowest paths, and a lower one may exist. Moves between sites and conformers are taken to be faster than the step. One calculator jumped between all these structures, which is the likely cause of any warning on its trajectory's energy.", "known_errors": ["Against 15 barriers of small molecules on Ru, Rh, Ir and NiAl, derived from measurements (three are those of functionals that match molecular beams, one of them RPBE), the mean absolute error was 0.41 eV (46% of the mean size) in rev-vdW-DF2, 0.50 (55%) in r²SCAN+rVV10, 0.35 (39%) in optB88-vdW and 0.16 (18%) in RPBE. On average rev-vdW-DF2 put the 7 from the gas 0.56 eV (77%) too low, the 5 splittings on the surface 0.29 eV (31%) too low and the 3 recombinations 0.28 eV (22%) too high. In rev-vdW-DF2, 29 differences between them of over 0.2 eV (0.87 on average) were 58% off, and 86% had the right sign. So rev-vdW-DF2 missed our pass mark (0.2 eV and 25%, with differences under 50% off and 85% right in sign). RPBE met it. Trends between faces are barely tested. No measured case had a halogen, a precursor or a large ligand, or was on Mo or a silicide.", "A random 162 steps were searched again on PET-MAD alone, about three times as hard and from another seed. In rev-vdW-DF2 its top was over 0.1 eV lower (about 14% of a typical barrier) in 24, and that much higher in 11. Only 10 of the lower ones were converged saddles that lead to the products, and those were at most 0.5 eV lower.", "As a test of the program alone, VASP made r²SCAN+rVV10 single points on the same structures for 1099 steps of smaller fragments without spin. Its barriers differed from our DFT code's by a mean 0.004 eV (0.6% of their mean size), and by at most 0.03."], "outcome": "The top is a saddle that was converged on DFT's forces, with a negative curvature along its mode. DFT relaxations from its two sides gave the structures before and after it. Those could stop at 0.05 eV/Å, so either may be a shelf and no true minimum.", "top_above_the_reactants_eV": {"rev-vdW-DF2": 1.38, "r²SCAN+rVV10": 1.49, "optB88-vdW": 1.5, "RPBE": 1.67, "range": "0.29 eV, 19% of their mean size (0.12 eV without RPBE)"}, "reaction_energy_eV": {"rev-vdW-DF2": 0.02, "r²SCAN+rVV10": -0.01, "optB88-vdW": 0.13, "RPBE": 0.35, "range": "0.36 eV, 282% of their mean size (0.14 eV without RPBE)", "signs": "too near zero to tell"}, "rates": {"about": "By transition-state theory, at kT/h over the highest in free energy of the top and the two sides, with no tunnelling, diffusion or count of equivalent paths. Where two fragments meet, a constant is per site, and is to be multiplied by both coverages. The adsorbate's atoms vibrate harmonically on a rigid slab, with imaginary modes and those under 50 cm⁻¹ raised to that, which understates the entropy of what is loosely bound.", "°C": [200, 300, 400], "forward": {"rev-vdW-DF2_zero_point_change_to_the_top_eV": -0.19, "rev-vdW-DF2_prefactor_over_the_top_at_300_°C_per_s": "2.1e+12", "log10_rate_constant_per_s": {"rev-vdW-DF2": [-0.3, 1.9, 3.5], "r²SCAN+rVV10": [-1.5, 1.0, 2.7], "optB88-vdW": [-1.7, 0.8, 2.6], "RPBE": [-3.5, -0.7, 1.3], "range": [3.2, 2.6, 2.2], "range_without_RPBE": [1.4, 1.1, 0.9]}}, "backward": {"rev-vdW-DF2_zero_point_change_to_the_top_eV": -0.05, "rev-vdW-DF2_prefactor_over_the_top_at_300_°C_per_s": "1.5e+13", "log10_rate_constant_per_s": {"rev-vdW-DF2": [-0.8, 1.7, 3.4], "r²SCAN+rVV10": [-2.4, 0.4, 2.4], "optB88-vdW": [-1.0, 1.5, 3.3], "RPBE": [-0.5, 2.0, 3.7], "range": [1.9, 1.6, 1.3], "range_without_RPBE": [1.6, 1.3, 1.0]}}}, "in_rev-vdW-DF2": {"apart": {"(Cp)*": "C to 1 Hf (×5)", "cyclo[CCHCHCHCH]*": "C to 1 Hf and 1 Si; C to 1 Hf (×3); C to 2 Hf", "H*": "H to 2 Hf"}, "along_the_path": {"before": {"eV_against_the_top_on_the_structures_mesh": -1.34, "parting_C7–H8_Å": 1.09, "bonded": "C to 1 Hf (×5)"}, "top": {"eV_against_the_top_on_the_structures_mesh": 0.0, "parting_C7–H8_Å": 1.59, "bonded": "C to 1 Hf (×4); C to 2 Hf; H to 1 Hf"}, "after": {"eV_against_the_top_on_the_structures_mesh": -0.55, "parting_C7–H8_Å": 2.44, "bonded": "C to 1 Hf (×3); C to 2 Hf; H to 2 Hf; C to 1 Hf and 1 Si"}}, "at_the_top": {"bonds_to_the_slab_Å": {"C1–Hf(s)": [2.57], "C3–Hf(s)": [2.56], "C5–Hf(s)": [2.46], "C7–Hf(s)": [2.39, 2.43], "H8–Hf(s)": [1.97], "C9–Hf(s)": [2.52]}, "own_bonds_Å": {"C1–C3": 1.41, "C3–C5": 1.42, "C5–C7": 1.45, "C1–C9": 1.43, "C7–C9": 1.45}, "bader_charge_e": -1.09, "bader_charges_e": {"C1": -0.14, "C3": -0.13, "C5": -0.18, "C7": -0.45, "C9": -0.2}, "work_function_eV": {"clean": 4.4, "with_it": 4.06}, "d_band_centre_of_the_bonded_atoms_when_clean_eV": 1.42, "largest_move_of_a_slab_atom_Å": 0.42, "wavenumbers_cm-1": "1157i 111 153 165 228 290 331 575 615 664 773 787 800 823 845 870 975 1017 1047 1092 1145 1252 1305 1374 1399 1434 3090 3121 3126 3144", "structure_Å": "C1 0.00 0.00 2.44; H2 -0.28 0.96 2.87; C3 -0.80 -1.17 2.40; H4 -1.80 -1.26 2.81; C5 -0.05 -2.19 1.77; H6 -0.39 -3.22 1.69; C7 1.23 -1.69 1.34; H8 2.00 -3.00 0.85; C9 1.26 -0.34 1.87; H10 2.17 0.26 2.00; Hf(s) -0.36 -0.56 -0.04; Hf(s) 2.48 -1.94 -0.73"}}, "run_times": ["a search for a fragment's poses with the learned potential PET-MAD (58 atoms): 458 s on 16 vCPUs (Intel Xeon).", "a search for a step's saddles with the learned potential PET-MAD (58 atoms): 580 s on 16 vCPUs (AMD EPYC).", "rev-vdW-DF2 search for a saddle and its ends in our DFT code, with the learned potential PET-MAD choosing the steps (58 atoms): 1,020 s on 16 vCPUs (AMD EPYC).", "rev-vdW-DF2 relaxation of a slab in our DFT code (48 atoms): 69 s on 16 vCPUs (Intel Xeon).", "rev-vdW-DF2 single point on a slab in our DFT code, with a search for lower electronic states, 3 runs (48 to 58 atoms): 25 to 248 s each on 16 vCPUs (AMD EPYC, Intel Xeon).", "r²SCAN+rVV10 single point on a slab in our DFT code, with a search for lower electronic states, 2 runs (48 to 58 atoms): 90 to 227 s each on 16 vCPUs (AMD EPYC, Intel Xeon).", "optB88-vdW single point on a slab in our DFT code, with a search for lower electronic states, 2 runs (48 to 58 atoms): 50 to 128 s each on 16 vCPUs (AMD EPYC, Intel Xeon).", "RPBE single point on a slab in our DFT code, with a search for lower electronic states, 2 runs (48 to 58 atoms): 24 to 57 s each on 16 vCPUs (AMD EPYC, Intel Xeon).", "searches for saddles and their ends with a learned potential, and not DFT (58 atoms): 23 s on one shared H100.", "rev-vdW-DF2 force constants of an adsorbate by finite differences in our DFT code, 2 runs (58 atoms): 375 to 379 s each on 16 vCPUs (AMD EPYC)."]}